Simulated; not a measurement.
{"formula": "RbTbSeS", "space_group": "R3m", "property": "effective masses", "method": {"name": "r²SCAN+rVV10 without spin–orbit coupling or phonons, as the bare bands' conductivity masses, averaged over each edge's carriers at 300 K", "program": "Our DFT code and BoltzTraP2 26.3.1", "known_error": "We have no test with 4f electrons in the core, and in our tests against HSE06 with spin–orbit coupling, r²SCAN's mean masses were 8% off for the electrons of 12 semiconductors and 13% off for the holes of nine, which were mostly too light."}, "notes": ["A carrier's mass is the harmonic mean over directions.", "The distance to the next band is the least at one k-point, among the states within 0.1 eV of the edge.", "Real 4f levels, which are left out, can lie within the gap, and then take the place of a band edge.", "Spin–orbit coupling splits a degenerate valence top, and can make the holes' density-of-states mass lighter.", "Coordinates of k are in the reciprocal axes of the conventional cell.", "The remaining notes are on the crystal's structure and ground state.", "Tb is calculated as trivalent, with its 4f electrons held in the core, so their moment and levels are left out. Its PAW file is pslibrary's, regenerated with an added f projector that was set by agreement with VASP.", "The gap in r²SCAN+rVV10 is usually too narrow, but the 4f levels that are left out, above all Pr's and Tb's, can really lie inside a wide gap, and make the real one narrower still."], "values": {"electron_mass_mₑ": 0.53, "electron_masses_by_direction_mₑ": {"in the ab plane": 0.47, "along c": 0.68}, "electron_density_of_states_mass_mₑ": 1.3, "effective_density_of_conduction_states_at_300_K_per_cm3": 3.9e+19, "conduction_bottom_at": "zone-boundary point k = (0, 0.5, 1)", "distance_to_the_next_conduction_band_eV": 2.51, "hole_mass_mₑ": 0.79, "hole_masses_by_direction_mₑ": {"in the ab plane": 0.57, "along c": 4.1}, "hole_density_of_states_mass_mₑ": 1.6, "effective_density_of_valence_states_at_300_K_per_cm3": 5.2e+19, "valence_top_at": "Γ", "distance_to_the_next_valence_band_eV": 0.0}, "structure": {"cell": {"a": 4.129, "c": 23.288}, "sites": [["Rb", "3a", 0, 0, 0], ["Tb", "3a", 0, 0, 0.4947], ["Se", "3a", 0, 0, 0.2305], ["S", "3a", 0, 0, 0.7662]], "relaxed_in": "r²SCAN+rVV10", "starting_structure": "a calculated one from the Open Quantum Materials Database"}, "ground_state": {"method": "r²SCAN+rVV10", "program": "our DFT code", "energy_above_hull_meV_per_atom": 5, "magnetic_order_without_4f_moments": "none"}, "notes_on_the_results": {"notes": ["Two bands meet at the valence top, to within 5 meV."]}, "run_times": {"this_property": ["Our DFT code, r²SCAN+rVV10 single point with band energies, 6 runs (4 atoms, 100 k-points): from 4 s (bands at 58 k-points) to 9 s (bands at 255 k-points) on 4 vCPUs (AMD EPYC), summing to 43 s.", "BoltzTraP2, band interpolation and Boltzmann transport (4 atoms, 4 bands, 592 irreducible k-points): 35 s on 4 vCPUs (AMD EPYC).", "Together these used 5.2 vCPU-minutes."]}}